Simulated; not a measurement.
{"formula": "BaAu2S2", "space_group": "I4_1/amd", "property": "spin–orbit splittings at the band edges", "method": {"name": "r²SCAN with spin–orbit coupling", "program": "dft", "known_error": "In our tests on 11 semiconductors with no atom heavier than tellurium, r²SCAN's split-off energies were typically 5% under the measured ones (in Carrier and Wei, arXiv:cond-mat/0403409), while its gaps are usually too narrow, and its spin splittings have had only one test against measurement (Sakano et al., arXiv:1205.3005)."}, "notes": ["The bands, and so the gap, were made self-consistent with spin–orbit coupling, with no atom moved.", "The crystal has an inversion, which with time reversal keeps every level twofold, so no band's spins are split.", "Coordinates of k are in the reciprocal axes of the conventional cell.", "The remaining notes are on the crystal's structure and ground state.", "The gap in r²SCAN+rVV10 is typically 20 to 30% too narrow, by our tests."], "structure": {"origin_choice": 2, "cell": {"a": 6.41, "c": 12.803}, "sites": [["Ba", "4a", 0, 0.75, 0.125], ["Au", "8d", 0, 0, 0.5], ["S", "8e", 0, 0.25, 0.1201]], "relaxed_in": "r²SCAN+rVV10", "starting_structure": "a measured one from the Crystallography Open Database"}, "values": {"r²SCAN_gap_without_the_coupling_eV": 1.84, "r²SCAN_gap_with_the_coupling_eV": 1.74, "valence_top_at": "Γ", "conduction_bottom_at": "near k = (0, 0, 0.98)", "valence_spin_splitting_meV": 0, "valence_spin_splitting_coefficient_α_eV_Å": 0, "conduction_spin_splitting_meV": 0, "conduction_spin_splitting_coefficient_α_eV_Å": 0}, "measured": ["Measured: band gap 2.49 eV."], "ground_state": {"method": "r²SCAN+rVV10", "program": "dft", "energy_above_hull_meV_per_atom": 0, "magnetic_order": "none"}, "notes_on_the_results": {"notes": ["Without the coupling, neither edge is a threefold level that lies clear of the other bands, so no split-off energy is given."]}, "run_times": {"this_property": ["r²SCAN single point, 2 runs (10 atoms): 3 s (32 k-points) and 5 s (147 k-points) on 4 vCPUs (AMD EPYC).", "r²SCAN single point with band energies, 2 runs (10 atoms, 32 k-points): 4 s (bands at 6 k-points) and 10 s (bands at 40 k-points) on 4 vCPUs (AMD EPYC).", "r²SCAN+SOC single point with band energies (10 atoms, 32 k-points, with a search for the band edges): 62 s on 16 vCPUs (AMD EPYC).", "Together these used 18 vCPU-minutes."]}}